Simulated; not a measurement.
{"material": "amorphous Zr₀.₉Y₀.₁O₁.₉₅ on AlGaAs₂", "family": "amorphous insulators on silicon, germanium and other cubic channels", "design": {"channel": "AlGaAs2", "host": "Zr", "guest": "Y", "share": 0.1, "nitrogen": 0}, "what": "band alignment of amorphous Zr₀.₉Y₀.₁O₁.₉₅ and AlGaAs₂(001), as the mean of 10 stacks", "method": "A stack is periodic, with two abrupt interfaces on AlGaAs₂(001), and has no native oxide, interlayer, hydrogen or fixed charge. Both of the channel's faces end in Al and Ga. The insulator has just enough extra anions to take the electrons of the faces' cut bonds. The channel is an unstrained, ordered cell of eight atoms, and not a random alloy. The insulator was melted and quenched between the faces by the learned potential PET-MAD, with every mass set to 25 u, under restraints that keep the channel whole, its back bonds free of anions, the anions apart and the film unpolarised. Then r²SCAN relaxed it for up to about eight steps at one k-point, with the channel's inner planes held, and lined up the two sides by the potentials at their atoms. The insulator's edges are medians over 6 cells of the glass alone, which PET-MAD quenched and r²SCAN relaxed. They are from PBE0 with 1/ε∞ of exact exchange, in one snapshot of PET-MAD's zero-point and 300 K vibrations. The channel's edges are HSE06's at r²SCAN's lattice, with the valence edge raised as spin–orbit coupling raises r²SCAN's. The code is our DFT code, but for the channel's lattice and spin–orbit shift and the glass's ε∞, which are VASP's. The optical permittivity is from r²SCAN in VASP.", "check_against_measurements": {"summary": "This method failed its check, against internal photoemission from one group on 12 channels and photoemission from seven groups on silicon. Between channels, a change in the insulator's conduction edge over the channel's valence edge was 0.68 eV off (root mean square), where 0.5 was allowed and predicting no change gives 0.70. A change of insulator was 0.69 eV off for electrons, against 0.64, and 0.87 for holes, against 0.92. Without silica, both were about twice as far off as predicting no change. Against internal photoemission, the conduction edges of insulators other than silica lay 0.5 eV too low on silicon, on average, and 0.5 eV too high on germanium. Barriers for holes were 0.7 eV too high on average, and Al₂O₃'s and HfO₂'s on silicon 0.9 to 2.3 eV too high. Nine of the alloy channels weren't compared, SiGe among them. The channel's gap, which the barrier for electrons subtracts, is unchecked, as are the density, the permittivity and the bonds.", "properties": {}}, "caveats": ["The potential feels no long-range field, and it sets where the ions near the interface end up, and so the interface's dipole. Melting eight pairs again in r²SCAN moved their mean barriers by up to 0.7 eV, and the standard errors leave that out.", "A stack has a gap if r²SCAN gives it over 0.3 eV at its one k-point. The others are averaged in, and the mean is unsound if they are the majority.", "By our own rule, a cell is partly crystallised if its cations' strongest Bragg peak is over half a perfect crystal's. Glassy ones have 0.15 to 0.4 of it, and some lie between.", "The hybrid's gaps of these glasses can miss those of real films by about 2 eV either way. Silica's is 9.9 eV against a measured 8.9 (Afanas'ev and Stesmans, 2000)."], "percent_of_stacks_with_a_gap": 100.0, "channel_gap_ev": 1.736, "values": {"electron_barrier_ev": 0.796, "hole_barrier_ev": 2.954, "insulator_gap_ev": 5.486, "density_g_cm3": 5.237, "optical_permittivity": 4.391}, "standard_errors_of_sampling": {"electron_barrier_ev": 0.101, "hole_barrier_ev": 0.112, "insulator_gap_ev": 0.132, "density_g_cm3": 0.062, "optical_permittivity": 0.054}, "standard_deviation_between_stacks_ev": 0.246, "with_the_glass_edges_from": {"r2scan": {"electron_barrier_ev": 0.311, "hole_barrier_ev": 2.185}, "hse06": {"electron_barrier_ev": 0.662, "hole_barrier_ev": 2.902}, "dielectric_dependent_pbe0_at_rest": {"electron_barrier_ev": 0.97, "hole_barrier_ev": 3.145}}, "partly_crystallised_but_counted_with_the_rest": {"stacks": "0 of 10", "cells_of_the_glass": "0 of 6"}, "definitions": "The barrier for holes is the channel's valence edge less the insulator's, and that for electrons is the insulator's conduction edge less the channel's. By our own rule, the glass's valence edge passes over one filled level for every 20 anions, which in oxides usually puts it 0.2 to 0.7 eV under the highest, and with nitrogen can put it further. Its conduction edge passes over up to as many empty levels that are spread over fewer than ten atoms.", "run_times": ["r²SCAN and HSE06 on the channel's crystal in our DFT code (8 atoms): 41 s on 16 vCPUs (AMD EPYC).", "melt, quench and vibrations of the glass with PET-MAD, 6 runs (103 atoms): 875 to 2,463 s each on 4 vCPUs (AMD EPYC, Intel Xeon).", "r²SCAN relaxation of the glass in our DFT code, 6 runs (103 atoms): 186 to 377 s each on 16 vCPUs (AMD EPYC).", "levels of the glass in our DFT code, once with HSE06 and twice with dielectric-dependent PBE0, 6 runs (103 atoms): 260 to 349 s each on 16 vCPUs (AMD EPYC, Intel Xeon).", "melt and quench of the insulator on the channel with PET-MAD, 10 runs (224 atoms): 934 to 1,354 s each on 16 vCPUs (AMD EPYC, Intel Xeon).", "r²SCAN relaxation of the stack in our DFT code, 10 runs (224 atoms): 198 to 638 s each on 16 vCPUs (AMD EPYC, Intel Xeon)."]}